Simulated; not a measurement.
{"formula": "YScNb2Ge2", "space_group": "P4mm", "property": "orbital make-up of the electronic states", "method": {"name": "r²SCAN, with Löwdin's projections of the states", "program": "our DFT code", "known_error": "In our tests on 61 crystals, our DFT code and VASP agreed within 0.05 eV on a centre and 1 point on a share nine times in ten, but another choice of orbitals often changes a share by 10 to 60% of itself, and typically moves a centre by 0.1 eV, or by 0.3 for an early metal's d and 0.7 for a metal's p."}, "notes": ["Our DFT code projects the states on free atoms' orbitals, made orthogonal by Löwdin's method, and our own script averages over energy, so counts and shares are approximate.", "A shell's centre is the mean energy of the middle 80% of its filled states, over all its element's atoms, and its marks are the means around their 10% and 90% points. Its count includes its share of the bonds, so a formally empty shell has one too.", "Energies are from the Fermi level, and states are counted down to −17 eV. A shell may have gaps between its marks, so its centre is a mean and needn't be a level. Weight in a distant band can pull a mark far out, and the centre too.", "Densities of states are of both spins, and are converged to about 5%, except beside narrow peaks and in dips. Those at the Fermi level are averaged over about 0.1 eV, so beside a steep edge they take in its tail.", "The rest of the states lies in shells that aren't named, such as most elements' outer s, or in no orbital, as between the atoms. Most metals' empty p shells aren't projected on, so their neighbours' counts and shares take in part of that weight.", "The d shells of Y and Sc are wide enough to take in part of the neighbours' states, so their weight in the filled states and at the Fermi level can be too high.", "The remaining notes are on the crystal's structure and ground state.", "r²SCAN can give a metal moments that are too large, or that the real one lacks, and can choose the wrong order."], "values": {"filled_shells": {"Y 4d": {"electrons_per_atom": 2.1, "centre_eV": -2.06, "lower_mark_eV": -6.6, "upper_mark_eV": -0.4}, "Sc 3d": {"electrons_per_atom": 1.7, "centre_eV": -1.55, "lower_mark_eV": -4.9, "upper_mark_eV": -0.3}, "Nb 4d": {"electrons_per_atom": 4.3, "centre_eV": -1.99, "lower_mark_eV": -4.8, "upper_mark_eV": -0.6}, "Ge 4s": {"electrons_per_atom": 1.3, "centre_eV": -8.85, "lower_mark_eV": -9.4, "upper_mark_eV": -6.7}, "Ge 4p": {"electrons_per_atom": 3.2, "centre_eV": -2.66, "lower_mark_eV": -4.2, "upper_mark_eV": -1.0}}, "states_at_the_fermi_level_per_eV_per_atom": 0.36, "mean_states_per_eV_per_atom_in_ranges_from_the_fermi_level": {"−1.5 to 0 eV": 0.81, "−0.3 to 0 eV": 0.41, "0 to 0.3 eV": 0.42, "0 to 1.5 eV": 0.59}, "shares_at_the_fermi_level_percent": {"Nb 4d": 43, "Sc 3d": 23, "Y 4d": 21, "Ge 4p": 7, "Ge 4s": 1, "the rest": 6}, "states_at_the_fermi_level_per_eV_per_atom_of_its_element": {"Y 4d": 0.45, "Sc 3d": 0.5, "Nb 4d": 0.46, "Ge 4s": 0.006, "Ge 4p": 0.074}}, "structure": {"cell": {"a": 3.963, "c": 7.71}, "sites": [["Y", "1a", 0, 0, 0], ["Sc", "1b", 0.5, 0.5, 0.2944], ["Nb", "2c", 0.5, 0, 0.6371], ["Ge", "1a", 0, 0, 0.3867], ["Ge", "1b", 0.5, 0.5, 0.8879]], "relaxed_in": "r²SCAN", "starting_structure": "a calculated one from the Open Quantum Materials Database"}, "ground_state": {"method": "r²SCAN", "program": "our DFT code", "energy_above_hull_meV_per_atom": 13, "magnetic_order": "ferromagnetic"}, "notes_on_the_results": {"notes": ["Within 1.5 eV of the Fermi level the density of states, per eV and atom and averaged over about 0.1 eV, is highest (1.35) at −1.40 eV. It stays above half of that from −1.68 to −0.73 eV, which reaches beyond those 1.5 eV. Within 1.5 eV of the Fermi level it is lowest (0.34) at −0.05 eV."]}, "run_times": {"this_property": ["Our DFT code, r²SCAN single point with density of states (6 atoms, 405 k-points, 2,601-point k-mesh for the density of states, spin-polarised): 37 s on 16 vCPUs (AMD EPYC)."]}}